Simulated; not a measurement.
{"formula": "Cr2SiO4", "space_group": "Fddd", "property": "relaxed structure and ground state", "method": {"name": "B3LYP", "program": "dft", "in_general": "The crystal is relaxed with density functional theory in a plane-wave PAW code, using B3LYP, a hybrid functional that was fitted to molecules, with a fifth of exact exchange, with spin. DFT starts from a learned potential's guess (PET-MAD or PET-OMat) where that lies near the starting structure, and from the starting structure too where the guess goes far. A few collinear magnetic orders are tried wherever a moment survives, and the relaxation keeps the starting symmetry unless such an order lowers it. All this is at 0 K, for perfectly ordered crystals, without zero-point energy, spin–orbit coupling, a Hubbard U or long-range dispersion forces. Here r²SCAN relaxes each crystal first and searches its magnetic orders. B3LYP then relaxes it again on a coarser k-mesh, and its energy is corrected to the usual mesh by the change that r²SCAN shows between the two. In HSE06, where we tested it, that leaves an error of about 2 meV per atom in an insulator, and up to 20 in a metal. Where both functionals give a crystal no moments and a gap of over 0.15 eV, and r²SCAN shows that the coarser mesh displaces its structure, that is corrected in the same way."}, "structure": {"origin_choice": 2, "cell": {"a": 5.703, "b": 10.274, "c": 11.166}, "sites": [["Cr", "16f", 0.125, 0.4903, 0.125], ["Si", "8a", 0.125, 0.125, 0.125], ["O", "32h", 0.0464, 0.2777, 0.451]], "relaxed_in": "B3LYP", "starting_structure": "a measured one from the Crystallography Open Database", "before_relaxation": {"space_group": "Fddd", "origin_choice": 2, "cell": {"a": 5.701, "b": 9.585, "c": 11.165}, "sites": [["Cr", "16f", 0.125, 0.4815, 0.125], ["Si", "8a", 0.125, 0.125, 0.125], ["O", "32h", 0.0434, 0.2696, 0.4516]]}}, "values": {"volume_Å3_per_atom": 11.68, "density_g_per_cm3": 3.98, "formation_energy_eV_per_atom": -2.466, "band_gap_eV": 4.18, "least_direct_gap_eV": 4.18, "magnetic_order": "antiferromagnetic", "net_spin_moment_μB_per_formula_unit": 0.0, "largest_atomic_spin_moment_μB": 2.99}, "measured": ["Measured at an unlisted temperature: a = 5.701 Å, b = 9.585 Å and c = 11.165 Å (Miletich et al., Physics and Chemistry of Minerals, 1999; COD 9006641). The relaxed volume is 7.2% larger. In the measured cell, the relaxed fractional coordinates put every atom within 0.09 Å of its measured place."], "notes_on_the_results": {"notes": ["Relaxed Cr₂SiO₄: space group Fddd, 14 atoms in the primitive cell, 11.68 Å³ per atom, 3.98 g/cm³", "Neighbours: Cr has 4 O (2 at 2.00 and 2 at 2.09 Å) and 1 Cr at 2.77 Å [CrO₄, with angles of 80, 102, 159 and 169°]. Si has 4 O at 1.64 Å [SiO₄ tetrahedron, angles 105 to 118°]. O has 1 Si at 1.64 Å and 2 Cr at 2.00 and 2.09 Å. The shortest Cr–Si distance is 3.17 Å.", "Formation energy: −2.466 eV per atom, from antiferromagnetic bcc Cr (space group Im-3m), Si (space group Fd-3m) and O₂ molecules.", "Magnetism: antiferromagnetic, with no net moment. Spins are opposed in all of the Cr–Cr pairs at 2.77 Å and in all at 3.14 Å. The spins form alternating (011) layers, 1.7 to 2.0 Å apart. The moments within atomic spheres, whose radii are about 0.4 of each atom's shortest bond and so grow with it, are Cr ±2.99 μB. r²SCAN searched the magnetic orders from 19 collinear starts, and its best with opposed spins was then relaxed in B3LYP, as were parallel spins. In B3LYP it lies 153 meV per Cr below them. In r²SCAN itself, the best order with opposed spins lies 220 meV per Cr below parallel spins.", "r²SCAN had relaxed the crystal to 10.89 Å³ per atom.", "Band gap (B3LYP): 4.18 eV, direct, at Γ. On this structure r²SCAN's gap is 2.27 eV, and direct."]}, "run_times": {"this_calculation": ["r²SCAN single point, 26 runs (spin-polarised): from 6 s (14 atoms, 45 k-points, light settings) to 41 s (28 atoms, 64 k-points, light settings) on 4 vCPUs, summing to 6.4 min.", "r²SCAN single point, 5 runs (spin-polarised): from 6 s (14 atoms, 240 k-points) to 15 s (28 atoms, 144 k-points) on 16 vCPUs, summing to 52 s.", "r²SCAN relaxation, 5 runs (spin-polarised): from 12 s (14 atoms, 4×4×4 k-mesh, 7 steps) to 42 s (28 atoms, 32 k-points, 5 steps) on 4 vCPUs, summing to 2.2 min.", "r²SCAN relaxation (28 atoms, 32 k-points, spin-polarised, 8 steps): 4 s on one H100 GPU.", "r²SCAN relaxation (28 atoms, 32 k-points, spin-polarised, 13 steps): 12 min on 4 vCPUs (Intel Xeon Platinum 8488C).", "B3LYP single point, 2 runs (14 atoms, 45 k-points, spin-polarised): 27 to 38 s each on 16 vCPUs (Intel Xeon).", "PBEsol+U single point, 4 runs (14 atoms, 3×3×3 k-mesh, spin-polarised): 4 to 8 s each on 4 vCPUs, summing to 22 s.", "PBEsol+U search for the lowest filling of the orbitals, 2 runs (14 atoms, 3×3×3 k-mesh, spin-polarised, light settings): 12 to 17 s each on 4 vCPUs.", "B3LYP single point, 2 runs (14 atoms, 45 k-points, spin-polarised): 40 to 56 s each on 16 vCPUs (AMD EPYC).", "B3LYP relaxation, 4 runs (14 atoms, 45 k-points, spin-polarised): from 39 s (2 steps) to 80 s (7 steps) on 16 vCPUs, summing to 4.1 min.", "r²SCAN single point with band energies, 2 runs (14 atoms, 240 k-points, spin-polarised): 9 s (bands at 4 k-points) and 18 s (bands at 77 k-points) on 16 vCPUs.", "B3LYP single point with band energies (14 atoms, 45 k-points, bands at 4 k-points, spin-polarised): 31 s on 16 vCPUs (AMD EPYC).", "Together these used 3.7 vCPU-hours and 4 s of an H100."]}}